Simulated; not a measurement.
{"formula": "Sr3ZnO4", "space_group": "Cmmm", "property": "electric field gradients and quadrupole couplings", "method": {"name": "r²SCAN", "program": "dft", "known_error": "In our tests on 74 crystals, 83 quadrupole couplings of various elements lay typically 10% from the measured ones, and within 25% four times in five, though small ones can be far off."}, "notes": ["The gradients are for atoms at rest. Vzz is the tensor's principal value of largest size. A coupling is the size of eQVzz/h, for the isotope's tabulated quadrupole moment Q (Stone, IAEA, INDC(NDS)-0833, 2021). A site's number counts its element's sites in the structure's order.", "The remaining notes are on the crystal's structure and ground state.", "The gap in r²SCAN is typically 20 to 30% too narrow, by our tests."], "caution": "Some of these results are doubtful; see the notes after them.", "values": {"sites": {"Sr1": {"Vzz_1e21_V_per_m2": -11.4, "asymmetry": 0.93, "isotope": "87Sr", "quadrupole_coupling_size_MHz": 84.1, "highest_NQR_line_MHz": 13.0}, "Sr2": {"Vzz_1e21_V_per_m2": 8.68, "asymmetry": 0.25, "isotope": "87Sr", "quadrupole_coupling_size_MHz": 64.0, "highest_NQR_line_MHz": 10.6}, "Zn": {"Vzz_1e21_V_per_m2": 8.59, "asymmetry": 0.3, "Vzz_axis": "along b", "isotope": "67Zn", "quadrupole_coupling_size_MHz": 25.3, "highest_NQR_line_MHz": 7.47}, "O1": {"Vzz_1e21_V_per_m2": -4.79, "asymmetry": 0.91, "isotope": "17O", "quadrupole_coupling_size_MHz": 2.96, "highest_NQR_line_MHz": 0.796}, "O2": {"Vzz_1e21_V_per_m2": 3.6, "asymmetry": 0.04, "isotope": "17O", "quadrupole_coupling_size_MHz": 2.23, "highest_NQR_line_MHz": 0.669}}}, "structure": {"cell": {"a": 6.946, "b": 10.49, "c": 3.414}, "sites": [["Sr", "2a", 0, 0, 0], ["Sr", "4f", 0.25, 0.25, 0.5], ["Zn", "2b", 0.5, 0, 0], ["O", "4h", 0.2903, 0, 0.5], ["O", "4i", 0, 0.2312, 0]], "relaxed_in": "r²SCAN", "starting_structure": "a guess, made by putting other elements into a known structure and scaling its cell"}, "ground_state": {"method": "r²SCAN", "program": "dft", "energy_above_hull_meV_per_atom": 192, "magnetic_order": "none"}, "notes_on_the_results": {"notes": ["Where the asymmetry is near 1, Vzz's sign and axis say little."]}, "run_times": {"this_property": ["r²SCAN single point with electric field gradients (8 atoms, 324 k-points): 9 s on 4 vCPUs (AMD EPYC)."]}}